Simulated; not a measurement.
{"reaction": "[MoO₂F₃(OH)]²⁻ + H⁺ + e⁻ ⇌ [MoOF₃(OH)₂]²⁻", "what": "Reduction of Mo(VI) with 3 × fluoride, at a net charge of −2, to Mo(V), with a proton for each electron", "ligand": {"name": "fluoride", "as_a_neutral_molecule": "HF", "SMILES_without_its_movable_protons,_and_with_its_donors_numbered": "[F-:1]"}, "about": "An equilibrium in water at 25 °C and infinite dilution, of the sort that decides what wet etches, cleans and polishes dissolve and keep in solution. A complex here has one central atom, and is given in its lowest form found, with whatever number of bound waters that has. Ions and ligands are crossed to fill series, so many of these species would really precipitate, polymerise or react further, or form too slowly to be seen, and none of that is considered.", "series": ["Reduction of M(VI) with 3 × fluoride, at a net charge of −2, to M(V), with a proton for each electron", "Reduction of Mo(VI) with 3 × L, at a net charge of −2, to Mo(V), with a proton for each electron", "Reduction of Mo(VI) with n × fluoride, at a net charge of −2, to Mo(V), with a proton for each electron", "Reduction of Mo(VI) with 3 × fluoride, at a net charge of q, to Mo(V), with a proton for each electron"], "method": {"solvent": "There are two models of the water, both inside a continuum. The fuller one gives each solute 12 explicit outer waters, beyond any that are bound to its centre. The other has no outer waters. The continuum has no hydrogen bonds, and hydrates small or highly charged ions too weakly, so without outer waters a reaction that neutralises charge is often too favourable by many powers of ten.", "structures": "The learned potential OrbMol-v2, with a cheap continuum and corrections from DFT, searched the number of bound waters, the donors, the protons' places, the shape and the conformation. The lowest forms were then relaxed in B3LYP-D4 by PySCF, in C-PCM water with SMD's radii, with def2-SVP on H to F, def2-TZVP on heavier atoms (less the main groups' f functions), and diffuse functions on N, chalcogens and halogens. They were ranked by their free energy in ωB97M-V, the main method, less 8 kJ/mol for each bound water, which is our estimate of its gain from outer waters. The lowest was given outer waters, as were any close second and any likely form with one or two more bound waters, which may last only among outer ones. The lowest of those was then taken, by that method and the potential's vibrations, or by DFT's own where those were in doubt. It's used in every method. The model with no outer waters uses the form from which that cluster was begun, which needn't be its own lowest. Except under its clusters, a species is described below as it is with no outer waters.", "outer_waters": "The learned potential searched about 250 arrangements of the outer waters on that form, and B3LYP-D4 relaxed the whole of the likeliest cluster in which the solute keeps its protons and ligands. Its vibrations are from one-sided differences of DFT's forces, less the potential's estimate of their anharmonic error. A solute X has the chemical potential of X(H₂O)₁₂, less that of (H₂O)₁₂ at a twelfth of the liquid's concentration. One minimum so stands for the liquid's many arrangements. Bound waters may come off as it relaxes, which leaves more than 12 outer ones, and those further ones are subtracted at water's own chemical potential. The solute's conformation isn't searched again among the waters, so it may keep an inner hydrogen bond that they would really open. A free ligand, or an ion with only water's ligands, usually has the mean of two or three independent searches. Any CCSD(T) value with outer waters is ωB97M-V's, plus what CCSD(T) changes in the reaction without them, in which each proton is for this counted as H₃O⁺ less H₂O. There is none if a species has another form among the waters.", "free_energies": "All methods share the terms for nuclear motion: a rigid rotor with B3LYP-D4's unscaled harmonic vibrations, from differences of its forces, with Grimme's free-rotor entropy for modes under about 100 cm⁻¹. Small imaginary wavenumbers, which waters' nearly free turns often give, count as real. The terms include the spin's multiplicity and the symmetry number, which for a complex and its clusters is that of its donors on the nearest ideal polyhedron, halved if it's chiral and its ligand isn't. A linear complex has the whole molecule's, if that is larger. Other forms, conformers and orbital degeneracy aren't counted. Solutes are at 1 mol/L, and water is the pure liquid.", "stand_ins": "So it searched again, with a closed-shell element standing in for the centre, for the forms and outer waters of [MoO₂F₃(OH)]²⁻, and for the forms and outer waters of [MoOF₃(OH)₂]²⁻. DFT relaxed both results with the real element, and the second was taken if it was clearly lower or a new form.", "energies": "Final energies are single points by PySCF, in the def2-TZVPD basis with density fitting, in SMD's continuum of water at 25 °C, with SMD18's radii for Br and I and at least 2 Å for each metal. Elements past Kr have def2's scalar-relativistic core potentials, and there is no other relativity, no spin–orbit coupling and no counterpoise correction. The second continuum is C-PCM, with 1.2 times the van der Waals radii (1.32 Å for H, and at least 2.4 Å for metals) and no surface tensions. The values in a vacuum are on the same structures. There most ions with two or more negative charges don't bind their last electrons, which only the basis holds in. Open shells are unrestricted. Several fillings of the centre's open shell were tried where its levels lie close.", "water": "With outer waters, a water molecule's chemical potential is the step from (H₂O)₁₂ to (H₂O)₁₃, by the means of about 16 searches of each. Without them, it's that of one molecule in the continuum, at 55.34 mol/L.", "electrons": "The electron is at the standard hydrogen electrode, with H₂ gas at 1 bar calculated in the same method.", "properties": "Charges, spins and Wiberg's bond orders are of ωB97M-V's orbitals in SMD, in intrinsic atomic orbitals that are built on the free atoms' Hartree–Fock orbitals. The frontier levels are that calculation's too, where the lowest empty one is often a diffuse state, and the dipole is about the centre of mass.", "tests": "Of 464 species that were searched again with twice the starts, 13 came out over 14 kJ/mol lower with outer waters, which is 2.5 powers of ten in a constant, and 13 as much higher. The largest fall was 25 kJ/mol. Of 925 searches of outer waters on ions that had several, 1 ended over 25 kJ/mol above their middle one, or the lower of two. Such a stray is left out, but wouldn't be noticed in a complex with a ligand, which nearly always has only one. In 189 reactions with no outer waters, ωB97M-V/def2-QZVPPD was 2.9 kJ/mol from the main method on average (4.2% of their free energies' mean size). In 189 reactions with no outer waters, ωB97M-V by Psi4 was 0.9 kJ/mol from the main method on average (1.3% of their free energies' mean size).", "runs": "The runs below include those on rival forms, whose warnings needn't apply to the forms that are used."}, "results": [{"model": "with 12 outer waters", "equation": "[MoO₂F₃(OH)]²⁻ + H⁺ + e⁻ ⇌ [MoOF₃(OH)₂]²⁻", "known_error": "Against 76 potentials that were measured, or follow from measured constants, ωB97M-V's values with 12 outer waters were 0.20 V off on average (34% of their mean size), with a mean error of +0.12. The other methods' average misses were: PBE0-D3(BJ) 0.19, r²SCAN-D4 0.31, CCSD(T) 0.08 (on 12). Between like-charged cases that differ only in the ion or the ligand, the 104 changes were off by 35% of their measured mean size, and 96% of the 83 of 0.2 V or more had the right sign. Within one oxidation state, the 46 changes were off by 14% of their measured mean size, and 100% of the 35 of 0.2 V or more had the right sign. The check of ωB97M-V, whose marks were 0.3 V, 50% and 85%, was passed. For the 2 with this case's charges, the mean error was −0.12. Too few have this ion or this ligand to give an error for those.", "scatter": "Independent searches of one solute's outer waters scatter by about 6 kJ/mol, which here is a standard deviation of about 0.08 in the value.", "standard potential against the hydrogen electrode, in V": {"ωB97M-V": 0.34, "PBE0-D3(BJ)": 0.2, "r²SCAN-D4": -0.14}, "agreement": "The 3 methods differ in sign, and span 0.48, or 141% of ωB97M-V's value. They share the structures and the model of the water, whose errors aren't in that spread."}, {"model": "with no outer waters", "equation": "[MoO₂F₃(OH)]²⁻ + H⁺ + e⁻ ⇌ [MoOF₃(OH)₂]²⁻", "known_error": "Against 76 potentials that were measured, or follow from measured constants, ωB97M-V's values with no outer waters were 0.47 V off on average (83% of their mean size), with a mean error of +0.43. The other methods' average misses were: PBE0-D3(BJ) 0.36, r²SCAN-D4 0.27, LC-ωPBE-D3(BJ) 0.44, CCSD(T) 0.29 (on 12). Between like-charged cases that differ only in the ion or the ligand, the 104 changes were off by 29% of their measured mean size, and 99% of the 83 of 0.2 V or more had the right sign. Within one oxidation state, the 46 changes were off by 18% of their measured mean size, and 100% of the 35 of 0.2 V or more had the right sign. The check of ωB97M-V, whose marks were 0.3 V, 50% and 85%, was missed. For the 2 with this case's charges, the mean error was −0.19. Too few have this ion or this ligand to give an error for those.", "standard potential against the hydrogen electrode, in V": {"ωB97M-V": 0.3, "PBE0-D3(BJ)": 0.15, "r²SCAN-D4": -0.23, "LC-ωPBE-D3(BJ)": 0.38}, "agreement": "The 4 methods differ in sign, and span 0.61, or 203% of ωB97M-V's value. They share the structures and the model of the water, whose errors aren't in that spread.", "in_another_continuum": {"ωB97M-V in C-PCM": 0.27}}], "change_per_unit_of_pH_V": -0.059, "free_energy's_parts_kJ_per_mol, with H₂ as the reductant": {"ωB97M-V energy in a vacuum": -39.4, "ωB97M-V SMD solvation": -13.0, "B3LYP-D4 nuclear motion, with spin and symmetry": 23.8, "total with no outer waters": -28.6, "ωB97M-V change to the model with outer waters": -4.5, "total with 12 outer waters": -33.1}, "species": [{"species": "[MoO₂F₃(OH)]²⁻", "spin": "singlet", "coordination_number": 6, "shape": "distorted octahedral", "opposite_each_other": ["F and O", "F and O", "F and OH"], "bonds_to_the_centre": [{"donor": "F", "B3LYP-D4_lengths_Å": [1.977, 2.074, 2.075], "ωB97M-V_bond_orders": [0.48, 0.35, 0.35]}, {"donor": "O", "B3LYP-D4_lengths_Å": [1.722, 1.727], "ωB97M-V_bond_orders": [1.68, 1.63]}, {"donor": "OH", "B3LYP-D4_lengths_Å": [1.963], "ωB97M-V_bond_orders": [0.68]}], "ωB97M-V_charges_e": {"Mo": 1.98, "F, on average": -0.7, "O, on average": -0.69, "OH": -0.49}, "most_positive_proton": {"on": "O", "ωB97M-V_charge_e": 0.391, "B3LYP-D4_bond_length_Å": 0.97}, "ωB97M-V_levels_eV": {"highest filled": -10.272, "lowest empty": 0.386}, "ωB97M-V_dipole_D": 2.6, "ωB97M-V_SMD_solvation_energy_kJ_per_mol": -877.3, "B3LYP-D4_zero_point_energy_kJ_per_mol": 63.7, "symmetry_number": 1, "searched": {"relaxations by the learned potential": 704, "constitutions ranked by DFT": 18, "forms that DFT began to relax": 18}, "B3LYP-D4_harmonic_wavenumbers_cm⁻¹": "135 154 176 239 248 265 278 296 344 368 376 394 485 557 755 862 936 3782", "B3LYP-D4_atoms_Å": "Mo 0.000 0.000 0.000; F 0.048 -0.685 1.853; F -1.915 0.632 0.488; F -1.068 -1.764 -0.223; O 1.408 -0.793 -0.593; O -0.617 0.474 -1.802; O 0.618 1.530 0.509; H -1.460 0.954 -1.772", "its_clusters_with_outer_waters": [{"hydrogen_bonds_given_to_the_outer_waters": 1, "hydrogen_bonds_taken_from_them": 8, "ωB97M-V_charge_on_them_e": -0.41, "B3LYP-D4_bonds_to_the_centre_Å": {"F": [1.945, 2.114, 2.141], "O": [1.702, 1.728], "OH": [1.953]}, "ωB97M-V_chemical_potential_less_that_with_no_outer_waters_kJ_per_mol": -20.3}], "the_first_cluster's_B3LYP-D4_atoms_Å": "Mo 0.000 0.000 0.000; F 1.323 -0.343 1.384; F -1.304 -0.316 1.669; F -0.092 -2.110 0.091; O 1.021 -0.143 -1.354; O -1.671 -0.137 -1.000; O -0.025 1.703 0.289; H -2.498 0.011 -0.493; O 0.424 -1.449 -4.261; H 0.177 -1.850 -5.107; H 0.198 -2.131 -3.584; O -2.896 -2.266 -2.373; H -2.465 -1.463 -2.009; H -3.390 -2.615 -1.593; O 0.458 2.842 2.809; H 0.063 2.117 3.348; H 0.273 2.561 1.888; O -0.366 -3.301 -2.313; H -0.131 -2.868 -1.460; H -1.318 -3.050 -2.417; O -1.178 0.766 -3.589; H -0.595 0.027 -3.880; H -1.476 0.481 -2.697; O -4.097 -2.995 0.032; H -4.103 -2.077 0.378; H -3.285 -3.399 0.426; O 3.192 2.625 3.038; H 3.479 3.398 3.546; H 2.209 2.720 2.973; O -1.724 -4.032 0.998; H -1.131 -3.284 0.751; H -1.493 -4.728 0.343; O -3.787 -0.313 0.850; H -4.368 0.351 1.249; H -2.949 -0.299 1.372; O 0.101 2.971 -2.375; H 0.110 2.663 -1.450; H -0.291 2.215 -2.868; O -0.666 0.631 4.061; H -0.942 0.231 3.200; H -1.492 0.812 4.532; O -0.903 -5.745 -1.094; H -0.677 -4.943 -1.626; H -1.641 -6.157 -1.568"}, {"species": "[MoOF₃(OH)₂]²⁻", "spin": "doublet", "spins_tried": ["doublet"], "ωB97M-V_⟨S²⟩": 0.756, "coordination_number": 6, "shape": "octahedral", "opposite_each_other": ["F and O", "F and OH", "F and OH"], "bonds_to_the_centre": [{"donor": "F", "B3LYP-D4_lengths_Å": [2.021, 2.023, 2.071], "ωB97M-V_bond_orders": [0.45, 0.44, 0.37]}, {"donor": "O", "B3LYP-D4_lengths_Å": [1.714], "ωB97M-V_bond_orders": [1.75]}, {"donor": "OH", "B3LYP-D4_lengths_Å": [1.982, 1.984], "ωB97M-V_bond_orders": [0.65, 0.64]}], "ωB97M-V_charges_e": {"Mo": 1.88, "F, on average": -0.7, "O": -0.69, "OH, on average": -0.54}, "ωB97M-V_spin_on_the_centre": 0.96, "most_positive_proton": {"on": "O", "ωB97M-V_charge_e": 0.382, "B3LYP-D4_bond_length_Å": 0.97}, "ωB97M-V_levels_eV": {"highest filled": -8.168, "lowest empty": 0.928}, "ωB97M-V_dipole_D": 4.42, "ωB97M-V_SMD_solvation_energy_kJ_per_mol": -890.2, "B3LYP-D4_zero_point_energy_kJ_per_mol": 89.2, "symmetry_number": 1, "searched": {"relaxations by the learned potential": 352, "constitutions ranked by DFT": 10, "forms that DFT began to relax": 18}, "other_forms": [{"form": "[MoO₂F₃]²⁻", "spin": "doublet", "shape": "trigonal bipyramidal", "donors": {"F": 3, "O": 2}, "free_energy_above_it_with_no_outer_waters_kJ_per_mol": {"ωB97M-V": 17.4, "PBE0-D3(BJ)": 9.5, "r²SCAN-D4": 16.7, "LC-ωPBE-D3(BJ)": 16.7}}], "B3LYP-D4_harmonic_wavenumbers_cm⁻¹": "137 143 175 201 227 247 255 275 283 320 340 364 434 457 516 561 750 767 914 3770 3772", "B3LYP-D4_atoms_Å": "Mo 0.000 0.000 0.000; F -0.413 0.095 2.028; F 1.675 -0.858 0.741; F 0.695 1.856 0.395; O 0.629 0.013 -1.594; O -1.782 0.812 -0.302; O -0.892 -1.772 0.022; H -2.488 0.162 -0.448; H -0.309 -2.483 0.333", "its_clusters_with_outer_waters": [{"hydrogen_bonds_given_to_the_outer_waters": 2, "hydrogen_bonds_taken_from_them": 8, "ωB97M-V_charge_on_them_e": -0.41, "B3LYP-D4_bonds_to_the_centre_Å": {"F": [2.023, 2.025, 2.129], "O": [1.709], "OH": [1.961, 1.967]}, "ωB97M-V_chemical_potential_less_that_with_no_outer_waters_kJ_per_mol": -24.8}], "the_first_cluster's_B3LYP-D4_atoms_Å": "Mo 0.000 0.000 0.000; F -0.342 0.427 2.058; F 1.479 -1.065 0.880; F 1.140 1.660 0.193; O 0.513 -0.336 -1.595; O -1.515 1.220 -0.293; O -1.248 -1.493 0.238; H -2.403 0.882 -0.050; H -1.196 -2.072 1.030; O -1.837 -0.282 -3.447; H -1.887 0.688 -3.312; H -1.003 -0.514 -3.000; O -1.575 2.458 -2.620; H -2.362 3.017 -2.698; H -1.620 2.032 -1.713; O -3.330 -1.625 -1.442; H -2.559 -1.691 -0.817; H -2.947 -1.140 -2.206; O -3.046 2.176 4.235; H -2.214 2.542 3.854; H -3.083 1.279 3.837; O -4.070 0.199 0.434; H -4.874 0.713 0.271; H -4.002 -0.459 -0.304; O 0.372 3.933 -1.016; H -0.224 3.592 -1.711; H 0.712 3.115 -0.584; O -0.647 2.939 3.008; H -0.490 2.056 2.604; H -0.903 3.528 2.260; O -2.770 -0.304 2.888; H -1.870 -0.014 2.602; H -3.312 -0.194 2.077; O 0.993 1.643 -3.623; H 0.129 2.063 -3.450; H 1.000 0.908 -2.981; O -1.509 -2.871 2.696; H -2.031 -2.067 2.902; H -0.594 -2.670 3.003; O -1.389 4.663 0.952; H -2.266 4.394 0.640; H -0.775 4.434 0.207; O 1.164 -2.301 3.227; H 1.291 -1.651 3.934; H 1.312 -1.799 2.390"}], "run_times": ["a search by a learned potential (OrbMol-v2, with a cheap continuum), with single points by B3LYP-D4 in C-PCM water in PySCF, 2 runs (3 to 11 atoms): 18 to 82 s each on 8 vCPUs (AMD EPYC).", "relaxation of the likeliest forms by B3LYP-D4 in C-PCM water, in PySCF, 3 runs (3 to 8 atoms): 17 to 240 s each on 4 vCPUs (AMD EPYC, Intel Xeon).", "a search by a learned potential (OrbMol-v2, with a cheap continuum), with single points and forces by B3LYP-D4 in C-PCM water in PySCF, 2 runs (11 to 12 atoms): 181 to 204 s each on 8 vCPUs (AMD EPYC).", "a search by a learned potential (OrbMol-v2, with a cheap continuum and a closed-shell stand-in for the centre), with single points by B3LYP-D4 in C-PCM water in PySCF (11 atoms): 81 s on 8 vCPUs (AMD EPYC).", "a search by a learned potential (OrbMol-v2, with a cheap continuum and a closed-shell stand-in for the centre), with single points and forces by B3LYP-D4 in C-PCM water in PySCF, 2 runs (11 to 12 atoms): 200 to 262 s each on 8 vCPUs (AMD EPYC).", "relaxation of the likeliest forms by B3LYP-D4 in C-PCM water, in PySCF, 3 runs (9 to 11 atoms): 223 to 437 s each on 8 vCPUs (AMD EPYC).", "vibrations by B3LYP-D4 in C-PCM water, in PySCF, 5 runs (2 to 9 atoms): 5 to 292 s each on 4 vCPUs (AMD EPYC).", "def2-TZVPD single points in PySCF, in four functionals in SMD water, and in ωB97M-V also in C-PCM and a vacuum, 6 runs (2 to 9 atoms): 5 to 441 s each on 4 vCPUs (AMD EPYC).", "a search for forms with more bound waters by a learned potential (OrbMol-v2, with a cheap continuum), with single points by B3LYP-D4 in C-PCM water in PySCF (11 atoms): 33 s on 8 vCPUs (AMD EPYC).", "a search of outer waters by a learned potential (OrbMol-v2, with a cheap continuum), 2 runs (44 to 45 atoms): 646 to 664 s each on 32 vCPUs (AMD EPYC).", "relaxation with outer waters by B3LYP-D4 in C-PCM water, in PySCF, 4 runs (44 to 45 atoms): 1,353 to 2,108 s each on 16 vCPUs (AMD EPYC, Intel Xeon).", "a search of outer waters by a learned potential (OrbMol-v2, with a cheap continuum), with a closed-shell stand-in for the centre, 2 runs (44 to 45 atoms): 551 to 1,149 s each on 32 vCPUs (AMD EPYC, Intel Xeon).", "vibrations with outer waters by B3LYP-D4 in C-PCM water, in PySCF, 3 runs (44 to 45 atoms): 1,734 to 2,536 s each on 32 vCPUs (AMD EPYC, Intel Xeon).", "def2-TZVPD single points in PySCF, in three functionals in SMD water, 2 runs (44 to 45 atoms): 939 to 1,213 s each on 16 vCPUs (AMD EPYC).", "relaxation by B3LYP-D4 in C-PCM water, in PySCF (2 atoms): 17 s on 4 vCPUs (AMD EPYC)."]}